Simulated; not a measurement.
{"formula": "Ag6(BO4)(SO4)", "space_group": "I4_1/amd", "property": "electric field gradients and quadrupole couplings", "method": {"name": "r²SCAN", "program": "dft", "known_error": "In our tests on 74 crystals, 83 quadrupole couplings of various elements lay typically 10% from the measured ones, and within 25% four times in five, though small ones can be far off."}, "notes": ["The gradients are for atoms at rest. Vzz is the tensor's principal value of largest size. A coupling is the size of eQVzz/h, for the isotope's tabulated quadrupole moment Q (Stone, IAEA, INDC(NDS)-0833, 2021). A site's number counts its element's sites in the structure's order."], "caution": "Some of these results are doubtful; see the notes after them.", "values": {"sites": {"Ag1": {"Vzz_1e21_V_per_m2": 6.96, "asymmetry": 0.88}, "Ag2": {"Vzz_1e21_V_per_m2": -8.97, "asymmetry": 0.93}, "B": {"Vzz_1e21_V_per_m2": 0.04, "asymmetry": 0.0, "Vzz_axis": "along c", "isotope": "11B", "quadrupole_coupling_size_MHz": 0.04, "highest_NQR_line_MHz": 0.02}, "S": {"Vzz_1e21_V_per_m2": 0.2, "asymmetry": 0.0, "isotope": "33S", "quadrupole_coupling_size_MHz": 0.329, "highest_NQR_line_MHz": 0.165}, "O1": {"Vzz_1e21_V_per_m2": -5.5, "asymmetry": 0.29, "isotope": "17O", "quadrupole_coupling_size_MHz": 3.41, "highest_NQR_line_MHz": 1.0}, "O2": {"Vzz_1e21_V_per_m2": 12.6, "asymmetry": 0.05, "isotope": "17O", "quadrupole_coupling_size_MHz": 7.82, "highest_NQR_line_MHz": 2.34}}}, "structure": {"origin_choice": 2, "cell": {"a": 6.911, "c": 16.885}, "sites": [["Ag", "8e", 0, 0.25, 0.1143], ["Ag", "16f", 0.1954, 0, 0], ["B", "4a", 0, 0.75, 0.125], ["S", "4b", 0, 0.25, 0.375], ["O", "16h", 0, 0.0717, 0.8255], ["O", "16h", 0, 0.0752, 0.4258]], "relaxed_in": "r²SCAN", "starting_structure": "a guess, made by putting other elements into another crystal's structure, and relaxing or resizing it with learned potentials"}, "ground_state": {"method": "r²SCAN", "program": "dft", "energy_above_hull_meV_per_atom": 0, "magnetic_order": "none"}, "notes_on_the_results": {"notes": ["By Löwdin's projections, B's p orbital along the axis of Vzz holds 0.61 electrons, and the two across it 0.61 each on average. These counts move charge from anions to cations, so they compare only between sites with like neighbours, and to about 0.03 electron. In our tests an imbalance of under 0.2 electron followed the gradient poorly.", "At Ag1, Ag2, S, O1 and O2, a coarser mesh of k-points may change the gradient by up to a quarter, or by 0.04 × 10²¹ V/m² where it is small.", "Where the asymmetry is near 1, Vzz's sign and axis say little.", "The remaining notes are on the crystal's structure and ground state.", "By the formula's charges, there are holes on its Ag or its anions, which r²SCAN may spread too far. So the real crystal may have moments or a gap, as most other salts with such holes do in our calculations."]}, "run_times": {"this_property": ["r²SCAN single point with electric field gradients, 2 runs (32 atoms): 9 s (147 k-points) and 13 s (243 k-points) on 16 vCPUs (AMD EPYC).", "r²SCAN single point (32 atoms, 200 k-points): 23 s on 16 vCPUs (Intel Xeon).", "Together these used 12 vCPU-minutes."]}}